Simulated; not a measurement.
{"subject": "A step of wet etching: the Si–Ge bond of Si(GeH₃)(OH)₂–GeH₃, attacked in water by water, with 6 further water molecules", "context": "The cluster is a free molecule that stands for one site of SiGe, with no lattice to hold it. The etchant is met in rinses and every aqueous bath. Clusters and etchants are crossed systematically, so this needn't be a workable etch, and one step's rate isn't a film's etch rate.", "cluster_smiles": "O[Si:1](O)([GeH3])[GeH3:2]", "etchant_smiles": "[OH2:3]", "numbered_atoms": "1 is the centre, 2 leaves it, and 3 or an atom like it attacks. Protons on N, O, S and halogens are free to move, so the names are of the starting forms.", "total_charge": 0, "method": {"search": "A learned potential (OrbMol-v2), with a correction for the solvent that we fitted to DFT, searched at random for the complexes, intermediates and saddles, with protons passing directly or by way of the other molecules. It kept only paths on which the named etchant breaks the named bond, though a water may bind the centre too, and which leave the cluster's other bonds whole. So an attack by another of the molecules, on another bond or on a capping group may be faster. Most of that search ran on a quicker network that we taught to copy the potential, which then refined the lowest. All structures are closed shells, so no path by way of radicals, or of the solid's own electrons and holes, was searched.", "structures_and_vibrations": "B3LYP-D4 in PySCF, in a C-PCM continuum of water with SMD's radii (but at least 2 Å for metals), then converged the lowest candidates, followed each saddle downhill to both its ends by relaxations in short steps, and gave the vibrations, by differences of its forces. Its basis is def2-SVP on H to F, and def2-TZVP on heavier atoms without the main groups' f functions, with diffuse functions on N, chalcogens and halogens. Every structure, vibration and energy here is from DFT or beyond. ", "energies": "Final energies are single points by PySCF, in the def2-TZVPD basis with density fitting, in SMD's continuum of water at 25 °C, with SMD18's radii for Br and I and at least 2 Å for each metal. Elements past Kr have def2's scalar-relativistic core potentials, and there is no other relativity, no spin–orbit coupling and no counterpoise correction. The second continuum is C-PCM, with 1.2 times the van der Waals radii (1.32 Å for H, and at least 2.4 Å for metals) and no surface tensions. The values in a vacuum are on the same structures. There most ions with two or more negative charges don't bind their last electrons, which only the basis holds in. CCSD(T) is a composite estimate of its basis limit in a vacuum, with ωB97M-V's solvation energy added: Hartree–Fock in quadruple zeta, MP2's correlation extrapolated from triple and quadruple zeta (both by PySCF), and Psi4's DLPNO-CCSD(T) less its local MP2 in triple zeta, with its normal cut-offs, but for a tight one on pairs and looser ones on triples. The bases are jun-cc-pV(n+d)Z for H, B to F and Al to Cl, cc-pwCVnZ for the d block, and aug-cc-pwCVnZ less its highest diffuse shell for the heavier p block, with core potentials from Cu on. The d block's outer cores and the heavier p block's d shells are correlated, and other cores are frozen. On 14 small reactions of ours, the local approximation was 0.014 eV (0.6% of their mean size) from canonical CCSD(T) on average, and at most 0.04 eV (3%), and bound every complex a little too weakly.", "charges_and_bond_orders": "Charges, Wiberg's bond orders (both in intrinsic atomic orbitals) and frontier levels are ωB97M-V's in SMD. Atoms are numbered by their lines in that point's own structure, and angles are in degrees.", "free_energies": "A free energy adds to each method's energy the zero-point and thermal terms of a rigid rotor and harmonic oscillator, with Grimme's free-rotor entropy for soft modes, at 1 mol/L. Each state is the lowest arrangement that was found for it, with no symmetry number or entropy of conformers, so values are for one bond. Changes of conformer and of hydrogen bonds, the moves of protons away from an intermediate's centre or within the reactants' and products' complexes, and a metal's uptake of water are all taken to be fast.", "barriers_and_rates": "The barrier is the largest rise in free energy along the path, from the separate reactants, their complex, or any intermediate that is reached before that rise's top. B3LYP-D4, with estimated thermal terms, judges which minima off the path are so reached. But where such a minimum seemed deep enough to raise the barrier, and its way in lay within about 30 kJ/mol of that top, ωB97M-V at 25 °C settles it for all methods. Every method's barrier is along the path that is lowest by ωB97M-V, which needn't be its own lowest. Rates are Eyring's, with no tunnelling or recrossing. The continuum is that of pure water at 25 °C at every temperature, which is a rough stand-in for a hot or concentrated bath, and its own entropy is counted in the energy. Bringing molecules together costs a gas's entropy here, so a barrier from the separate reactants probably grows too fast with temperature, by roughly 15 kJ/mol in 100 K, and these rates give no reliable activation energy."}, "known_errors": "These calculations missed their check against measurements, in every method. On 31 measured rates of molecules in water, ωB97M-V's barriers are 13 kJ/mol (17%) off on average, which is over a hundredfold in rate. It orders 49 of 53 clearly different pairs of molecules' rates rightly, but its differences are about as far off as the measured ones are large. Against 19 etch rates of Si, Ge and their compounds, each taken as one site's barrier, it's 27 kJ/mol (30%) off, and orders only 16 of 21 clear pairs rightly, so it doesn't predict selectivities. Its 22 activation energies are 30 kJ/mol (51%) too low on average. No molecule tested an oxidation, fluoride's attack on Si, or any bond of Si or Ge but Si–O, and nothing tested HfO₂, ZrO₂, a low-k film or any III–V compound but AlN. For bonds of Ge, ωB97M-V rightly makes SiGe slower than Si in TMAH, but with a barrier 40 kJ/mol (46%) too high. That of Ge in H₂O₂ is 57 (83%) too high, which wrongly makes it slower than Si there, though it really etches far faster. In our own tests, three new searches in place of the one, with an earlier and less thorough way of following them up, moved 102 barriers by 4 kJ/mol (6%) on average, 13 of them by over 10, and by at most 26. Converging and vibrating the structures again in a triple-zeta basis on every atom moved 21 smaller cases' barriers by 1.2 kJ/mol (1.4%) on average, and by at most 4. The forces leave out the grid's response. Adding it, on a finer grid, moved 34 structures' free energies by 0.3 kJ/mol on average (0.4% of a typical barrier), and by at most 3.", "separate_reactants": {"about": "The zero of every level is the cluster alone at 1 mol/L, and the etchant together with its waters at 7.9 mol/L, which is pure water's 55.3 shared among such clusters, each in the continuum.", "cluster": {"centre": "Si2", "centre's_charge": 1.14, "centre's_neighbours": [{"atoms": "Si2–Ge5", "group": "GeH₃, which leaves", "length_ang": 2.399, "bond_order": 0.91, "charge": 0.15}, {"atoms": "Si2–O1", "group": "OH", "length_ang": 1.664, "bond_order": 0.75, "charge": -0.91, "hydrogen_bonds_accepted": 0, "angle_from_the_leaving_atom": 110}, {"atoms": "Si2–O3", "group": "OH", "length_ang": 1.664, "bond_order": 0.75, "charge": -0.91, "hydrogen_bonds_accepted": 0, "angle_from_the_leaving_atom": 110}, {"atoms": "Si2–Ge4", "group": "GeH₃", "length_ang": 2.386, "bond_order": 0.94, "charge": 0.19, "angle_from_the_leaving_atom": 115}], "highest_filled_eV": -9.09, "lowest_empty_eV": 0.843}, "etchant_with_its_waters": {"molecules": "7 H₂O", "highest_filled_eV": -11.264}}, "mechanism": "associative: the centre takes a new group, and the bond breaks afterwards", "lowest_path_found": [{"point": "the reactants' complex", "molecules": "Ge₂SiH₈O₂ + 7 H₂O", "free_energy_at_25_C_kJ_per_mol": {"ωB97M-V": 11.8, "PBE0-D3(BJ)": 4.3, "r²SCAN-D4": 3.7, "LC-ωPBE-D3(BJ)": 11.6, "ωB97M-V in C-PCM": 11.4}, "energy_without_thermal_terms_by_ωB97M-V_kJ_per_mol": -53.0, "centre": "Si2", "centre's_charge": 1.12, "centre's_neighbours": [{"atoms": "Si2–Ge5", "group": "GeH₃, which leaves", "length_ang": 2.394, "bond_order": 0.92, "charge": 0.17}, {"atoms": "Si2–O1", "group": "OH", "length_ang": 1.661, "bond_order": 0.76, "charge": -0.89, "hydrogen_bonds_accepted": 1, "angle_from_the_leaving_atom": 104}, {"atoms": "Si2–O3", "group": "OH", "length_ang": 1.658, "bond_order": 0.75, "charge": -0.9, "hydrogen_bonds_accepted": 1, "angle_from_the_leaving_atom": 111}, {"atoms": "Si2–Ge4", "group": "GeH₃", "length_ang": 2.397, "bond_order": 0.93, "charge": 0.17, "angle_from_the_leaving_atom": 115}]}, {"point": "saddle 1", "what": "Between the two ends of its descents, Si2–O9 forms.", "unstable_mode_per_cm": "104i", "that_mode_mostly_changes": ["Si2–O9"], "free_energy_at_25_C_kJ_per_mol": {"ωB97M-V": 57.4, "PBE0-D3(BJ)": 59.4, "r²SCAN-D4": 54.1, "LC-ωPBE-D3(BJ)": 63.4, "ωB97M-V in C-PCM": 57.0}, "energy_without_thermal_terms_by_ωB97M-V_kJ_per_mol": -0.6, "centre": "Si2", "centre's_charge": 1.18, "centre's_neighbours": [{"atoms": "Si2–Ge5", "group": "GeH₃, which leaves", "length_ang": 2.451, "bond_order": 0.85, "charge": 0.07}, {"atoms": "Si2–O1", "group": "OH", "length_ang": 1.685, "bond_order": 0.7, "charge": -0.86, "hydrogen_bonds_accepted": 1, "angle_from_the_leaving_atom": 100}, {"atoms": "Si2–O3", "group": "OH", "length_ang": 1.681, "bond_order": 0.71, "charge": -0.86, "hydrogen_bonds_accepted": 1, "angle_from_the_leaving_atom": 100}, {"atoms": "Si2–Ge4", "group": "GeH₃", "length_ang": 2.397, "bond_order": 0.91, "charge": 0.17, "angle_from_the_leaving_atom": 101}, {"atoms": "Si2–O9", "group": "OH₂", "length_ang": 2.276, "bond_order": 0.2, "charge": -0.75, "hydrogen_bonds_accepted": 0, "angle_from_the_leaving_atom": 179}]}, {"point": "intermediate 1", "what": "an adduct", "molecules": "Ge₂SiH₁₀O₃ + 6 H₂O", "free_energy_at_25_C_kJ_per_mol": {"ωB97M-V": 52.3, "PBE0-D3(BJ)": 52.9, "r²SCAN-D4": 47.8, "LC-ωPBE-D3(BJ)": 56.5, "ωB97M-V in C-PCM": 52.0}, "energy_without_thermal_terms_by_ωB97M-V_kJ_per_mol": -6.8, "centre": "Si2", "centre's_charge": 1.23, "centre's_neighbours": [{"atoms": "Si2–Ge5", "group": "GeH₃, which leaves", "length_ang": 2.483, "bond_order": 0.79, "charge": 0.03}, {"atoms": "Si2–O1", "group": "OH", "length_ang": 1.68, "bond_order": 0.72, "charge": -0.9, "hydrogen_bonds_accepted": 0, "angle_from_the_leaving_atom": 97}, {"atoms": "Si2–O3", "group": "OH", "length_ang": 1.675, "bond_order": 0.71, "charge": -0.89, "hydrogen_bonds_accepted": 1, "angle_from_the_leaving_atom": 92}, {"atoms": "Si2–Ge4", "group": "GeH₃", "length_ang": 2.407, "bond_order": 0.88, "charge": 0.12, "angle_from_the_leaving_atom": 95}, {"atoms": "Si2–O8", "group": "OH₂", "length_ang": 2.056, "bond_order": 0.3, "charge": -0.73, "hydrogen_bonds_accepted": 0, "angle_from_the_leaving_atom": 178}]}, {"point": "saddle 2", "what": "Between the two ends of its descents, Si2–Ge5 breaks and H32 moves from O11 to O9.", "unstable_mode_per_cm": "74i", "that_mode_mostly_changes": ["Si2–Ge5"], "free_energy_at_25_C_kJ_per_mol": {"ωB97M-V": 73.7, "PBE0-D3(BJ)": 66.2, "r²SCAN-D4": 57.0, "LC-ωPBE-D3(BJ)": 84.2, "ωB97M-V in C-PCM": 78.6}, "energy_without_thermal_terms_by_ωB97M-V_kJ_per_mol": 6.1, "centre": "Si2", "centre's_charge": 1.35, "centre's_neighbours": [{"atoms": "Si2–Ge5", "group": "GeH₃, which leaves", "length_ang": 2.793, "bond_order": 0.52, "charge": -0.17}, {"atoms": "Si2–O1", "group": "OH", "length_ang": 1.705, "bond_order": 0.65, "charge": -0.84, "hydrogen_bonds_accepted": 2, "angle_from_the_leaving_atom": 86}, {"atoms": "Si2–O3", "group": "OH", "length_ang": 1.687, "bond_order": 0.7, "charge": -0.87, "hydrogen_bonds_accepted": 1, "angle_from_the_leaving_atom": 87}, {"atoms": "Si2–Ge4", "group": "GeH₃", "length_ang": 2.396, "bond_order": 0.89, "charge": 0.14, "angle_from_the_leaving_atom": 86}, {"atoms": "Si2–O11", "group": "OH", "length_ang": 1.742, "bond_order": 0.57, "charge": -0.85, "hydrogen_bonds_accepted": 1, "angle_from_the_leaving_atom": 177}], "other_changing_bonds": [{"atoms": "O9–H32", "length_ang": 1.071, "bond_order": 0.58}, {"atoms": "O11–H32", "length_ang": 1.413, "bond_order": 0.26}]}, {"point": "intermediate 2", "what": "an intermediate with the bond broken and a new group on the centre", "molecules": "GeSiH₆O₃ + GeH₃⁻ + H₃O⁺ + 5 H₂O", "free_energy_at_25_C_kJ_per_mol": {"ωB97M-V": 45.4, "PBE0-D3(BJ)": 39.7, "r²SCAN-D4": 31.0, "LC-ωPBE-D3(BJ)": 60.2, "ωB97M-V in C-PCM": 49.9}, "energy_without_thermal_terms_by_ωB97M-V_kJ_per_mol": -9.3, "centre": "Si2", "centre's_charge": 1.56, "centre's_neighbours": [{"atoms": "Si2–Ge5", "group": "GeH₃, which leaves", "length_ang": 4.126, "bond_order": 0, "charge": -0.37}, {"atoms": "Si2–O1", "group": "OH", "length_ang": 1.649, "bond_order": 0.73, "charge": -0.9, "hydrogen_bonds_accepted": 1, "angle_from_the_leaving_atom": 92}, {"atoms": "Si2–O3", "group": "OH", "length_ang": 1.648, "bond_order": 0.75, "charge": -0.89, "hydrogen_bonds_accepted": 1, "angle_from_the_leaving_atom": 49}, {"atoms": "Si2–Ge4", "group": "GeH₃", "length_ang": 2.385, "bond_order": 0.89, "charge": 0.13, "angle_from_the_leaving_atom": 79}, {"atoms": "Si2–O11", "group": "OH", "length_ang": 1.652, "bond_order": 0.74, "charge": -0.88, "hydrogen_bonds_accepted": 1, "angle_from_the_leaving_atom": 152}]}, {"point": "saddle 3", "what": "Between the two ends of its descents, H22 moves from O6 to Ge5.", "unstable_mode_per_cm": "639i", "that_mode_mostly_changes": ["Ge5–H22", "O6–H22"], "free_energy_at_25_C_kJ_per_mol": {"ωB97M-V": 36.6, "PBE0-D3(BJ)": 31.4, "r²SCAN-D4": 20.5, "LC-ωPBE-D3(BJ)": 49.8, "ωB97M-V in C-PCM": 41.9}, "energy_without_thermal_terms_by_ωB97M-V_kJ_per_mol": -9.6, "note": "By ωB97M-V, with the thermal terms, it lies under a neighbouring minimum, and so is no barrier from that side.", "centre": "Si2", "centre's_charge": 1.56, "centre's_neighbours": [{"atoms": "Si2–Ge5", "group": "GeH₃, which leaves", "length_ang": 4.693, "bond_order": 0, "charge": -0.19}, {"atoms": "Si2–O1", "group": "OH", "length_ang": 1.647, "bond_order": 0.74, "charge": -0.9, "hydrogen_bonds_accepted": 1, "angle_from_the_leaving_atom": 122}, {"atoms": "Si2–O3", "group": "OH", "length_ang": 1.659, "bond_order": 0.71, "charge": -0.87, "hydrogen_bonds_accepted": 1, "angle_from_the_leaving_atom": 42}, {"atoms": "Si2–Ge4", "group": "GeH₃", "length_ang": 2.383, "bond_order": 0.9, "charge": 0.14, "angle_from_the_leaving_atom": 125}, {"atoms": "Si2–O8", "group": "OH", "length_ang": 1.631, "bond_order": 0.81, "charge": -0.93, "hydrogen_bonds_accepted": 0, "angle_from_the_leaving_atom": 69}], "other_changing_bonds": [{"atoms": "Ge5–H22", "length_ang": 1.946, "bond_order": 0.44}, {"atoms": "O6–H22", "length_ang": 1.159, "bond_order": 0.47}]}, {"point": "the products' complex", "molecules": "GeSiH₆O₃ + GeH₄ + 6 H₂O", "free_energy_at_25_C_kJ_per_mol": {"ωB97M-V": -86.0, "PBE0-D3(BJ)": -74.6, "r²SCAN-D4": -86.8, "LC-ωPBE-D3(BJ)": -79.2, "ωB97M-V in C-PCM": -85.7}, "energy_without_thermal_terms_by_ωB97M-V_kJ_per_mol": -134.3, "centre": "Si2", "centre's_charge": 1.55, "centre's_neighbours": [{"atoms": "Si2–Ge5", "group": "GeH₄, which leaves", "length_ang": 5.354, "bond_order": 0, "charge": 0.39}, {"atoms": "Si2–O1", "group": "OH", "length_ang": 1.644, "bond_order": 0.78, "charge": -0.93, "hydrogen_bonds_accepted": 0}, {"atoms": "Si2–O3", "group": "OH", "length_ang": 1.641, "bond_order": 0.78, "charge": -0.93, "hydrogen_bonds_accepted": 0}, {"atoms": "Si2–Ge4", "group": "GeH₃", "length_ang": 2.378, "bond_order": 0.91, "charge": 0.15}, {"atoms": "Si2–O8", "group": "OH", "length_ang": 1.653, "bond_order": 0.72, "charge": -0.91, "hydrogen_bonds_accepted": 1}], "imaginary_modes_counted_as_real_per_cm": ["46i"]}], "barrier": {"at_25_C_kJ_per_mol": {"ωB97M-V": 73.7, "PBE0-D3(BJ)": 66.2, "r²SCAN-D4": 57.0, "LC-ωPBE-D3(BJ)": 84.2, "ωB97M-V in C-PCM": 78.6}, "range_over_the_methods_kJ_per_mol": 27.2, "that_range_as_percent_of_ωB97M-V's_barrier": 37, "by_ωB97M-V_it_runs": "from the separate reactants to saddle 2", "its_parts_by_ωB97M-V_kJ_per_mol": {"energy_in_a_vacuum": 14.1, "the_continuum": -7.9, "zero_point_energy": 10.1, "thermal_enthalpy": -6.7, "minus_T_times_entropy": 64.2}, "the_same_rise_by_the_structures'_B3LYP-D4_kJ_per_mol": 78.1}, "rates": [{"celsius": 25, "barrier_by_ωB97M-V_kJ_per_mol": 73.7, "log10_of_the_rate_per_second_in_pure_water": {"ωB97M-V": -0.1, "PBE0-D3(BJ)": 1.2, "r²SCAN-D4": 2.8, "LC-ωPBE-D3(BJ)": -2.0, "ωB97M-V in C-PCM": -1.0}}, {"celsius": 80, "barrier_by_ωB97M-V_kJ_per_mol": 85.7, "log10_of_the_rate_per_second_in_pure_water": {"ωB97M-V": 0.2, "PBE0-D3(BJ)": 1.3, "r²SCAN-D4": 2.7, "LC-ωPBE-D3(BJ)": -1.4, "ωB97M-V in C-PCM": -0.5}}, {"celsius": 160, "barrier_by_ωB97M-V_kJ_per_mol": 103.2, "log10_of_the_rate_per_second_in_pure_water": {"ωB97M-V": 0.5, "PBE0-D3(BJ)": 1.4, "r²SCAN-D4": 2.5, "LC-ωPBE-D3(BJ)": -0.8, "ωB97M-V in C-PCM": -0.1}}], "another_path": {"mechanism": "direct: no adduct of the new group was found to lie on the path", "points": ["the reactants' complex", {"point": "saddle 4", "what": "Between the two ends of its descents, Si2–O8 forms, Si2–Ge5 breaks and H25 moves from O8 to O10.", "unstable_mode_per_cm": "66i", "that_mode_mostly_changes": ["Si2–Ge5"], "free_energy_at_25_C_kJ_per_mol": {"ωB97M-V": 74.5, "PBE0-D3(BJ)": 68.9, "r²SCAN-D4": 60.9, "LC-ωPBE-D3(BJ)": 85.9, "ωB97M-V in C-PCM": 79.5}, "energy_without_thermal_terms_by_ωB97M-V_kJ_per_mol": 13.3, "centre": "Si2", "centre's_charge": 1.38, "centre's_neighbours": [{"atoms": "Si2–Ge5", "group": "GeH₃, which leaves", "length_ang": 2.853, "bond_order": 0.45, "charge": -0.21}, {"atoms": "Si2–O1", "group": "OH", "length_ang": 1.685, "bond_order": 0.69, "charge": -0.87, "hydrogen_bonds_accepted": 1, "angle_from_the_leaving_atom": 87}, {"atoms": "Si2–O3", "group": "OH", "length_ang": 1.678, "bond_order": 0.69, "charge": -0.89, "hydrogen_bonds_accepted": 1, "angle_from_the_leaving_atom": 81}, {"atoms": "Si2–Ge4", "group": "GeH₃", "length_ang": 2.389, "bond_order": 0.89, "charge": 0.14, "angle_from_the_leaving_atom": 85}, {"atoms": "Si2–O8", "group": "OH", "length_ang": 1.743, "bond_order": 0.58, "charge": -0.86, "hydrogen_bonds_accepted": 1, "angle_from_the_leaving_atom": 176}], "other_changing_bonds": [{"atoms": "O8–H25", "length_ang": 1.475, "bond_order": 0.22}, {"atoms": "O10–H25", "length_ang": 1.05, "bond_order": 0.61}]}, "intermediate 2", "saddle 3", "the products' complex"], "barrier_at_25_C_kJ_per_mol": {"ωB97M-V": 74.5, "PBE0-D3(BJ)": 68.9, "r²SCAN-D4": 60.9, "LC-ωPBE-D3(BJ)": 85.9, "ωB97M-V in C-PCM": 79.5}}, "net_reaction": {"about": "That bond's reaction with the neutral reagent, between separate molecules in the continuum with no explicit water, each at 1 mol/L but for water, which is pure. Against eight measured equilibria, ωB97M-V's net reactions are 28 kJ/mol (109%) too favourable for the four in which HF replaces a borate's OH, and 6 (47%) off on average for the rest.", "smiles": "O + O[Si](O)([GeH3])[GeH3] >> O[Si](O)(O)[GeH3] + [GeH4]", "free_energy_at_25_C_kJ_per_mol": {"ωB97M-V": -110.1, "PBE0-D3(BJ)": -94.5, "r²SCAN-D4": -108.8, "LC-ωPBE-D3(BJ)": -100.9, "CCSD(T)": -106.2, "ωB97M-V in C-PCM": -114.1}, "energy_without_thermal_terms_by_ωB97M-V_kJ_per_mol": -93.9}, "other_saddles_or_held_points": {"about": "These are the structures' own B3LYP-D4 energies, with no thermal terms, above the reactants' complex. None is on the paths above.", "list": [{"between": ["the reactants' complex", "an adduct"], "is_a_saddle": true, "energy_kJ_per_mol": 76.8, "changing_bonds_ang": ["Si–O 1.95", "O–H 1.32", "O–H 1.13"]}, {"between": ["intermediate 2", "an adduct"], "is_a_saddle": true, "energy_kJ_per_mol": 87.9, "changing_bonds_ang": ["Si–Ge 3.08"]}]}, "starts_in_the_search": 9450, "series": ["Si–GeH₃, with OH or GeH₃ on the centre, in which what changes is the number of GeH₃ groups on the centre", "Si(GeH₃)–GeH₃, with H or OH on the centre, in which what changes is the number of OH groups on the centre", "Si(GeH₃)–GeH₃, with OH or F on the centre, in which what changes is the number of F groups on the centre", "M(OH)₂ with two M′H₃ groups, one of which leaves, in which what changes is the elements M and M′", "Si(GeH₃)(OH)₂–GeH₃ with each etchant"], "structures_ang": {"the separate cluster": ["O -1.335 -1.035 1.150", "Si -0.541 0.064 0.185", "O -1.574 1.255 -0.349", "Ge 1.015 1.164 1.622", "Ge 0.428 -1.064 -1.697", "H -1.884 -1.717 0.731", "H -2.167 1.060 -1.092", "H 0.290 1.842 2.804", "H 2.030 0.153 2.190", "H 1.793 2.245 0.845", "H 1.190 -0.071 -2.600", "H 1.421 -2.152 -1.238", "H -0.665 -1.744 -2.552"], "the reactants' complex": ["O -1.388 -0.700 -0.450", "Si -1.544 0.254 0.900", "O -0.064 0.536 1.592", "Ge -2.404 2.416 0.326", "Ge -2.945 -1.015 2.369", "O 3.214 -0.709 -0.585", "O -0.006 -3.050 -0.068", "O 1.293 2.835 1.009", "O 1.656 -1.472 1.558", "O 0.147 0.201 -2.442", "O 1.564 -2.234 -2.264", "O 2.085 1.746 -1.336", "H -0.863 -0.338 -1.219", "H 0.593 -0.228 1.638", "H -1.587 3.042 -0.826", "H -2.345 3.381 1.529", "H -3.875 2.318 -0.132", "H -3.157 -0.275 3.706", "H -2.310 -2.389 2.682", "H -4.334 -1.267 1.744", "H 2.903 0.191 -0.830", "H 2.738 -1.298 -1.216", "H -0.537 -3.846 0.078", "H -0.646 -2.311 -0.201", "H 0.628 3.534 0.913", "H 0.783 2.036 1.291", "H 2.279 -1.179 0.845", "H 1.118 -2.168 1.120", "H -0.284 0.635 -3.194", "H 0.819 0.844 -2.096", "H 1.039 -1.436 -2.485", "H 1.037 -2.671 -1.561", "H 1.810 2.239 -0.518", "H 2.583 2.377 -1.877"], "saddle 1": ["O -0.747 -0.055 -1.569", "Si 0.788 -0.748 -1.608", "O 1.035 -1.997 -0.510", "Ge 2.658 0.671 -2.093", "Ge 0.632 -2.026 -3.694", "O -2.509 -0.052 0.546", "O 0.752 -2.786 2.140", "O -0.956 1.878 3.886", "O 0.968 0.428 0.332", "O -0.591 -0.423 2.466", "O 0.068 2.991 0.108", "O -2.247 2.571 1.499", "H -1.298 -0.253 -2.344", "H 1.023 -2.881 -0.908", "H 2.354 2.164 -1.841", "H 3.877 0.287 -1.225", "H 3.085 0.529 -3.574", "H 0.344 -1.110 -4.914", "H 1.959 -2.757 -4.030", "H -0.469 -3.123 -3.726", "H -3.311 -0.536 0.297", "H -1.910 -0.087 -0.238", "H 1.612 -2.780 2.588", "H 0.940 -2.486 1.222", "H -0.779 0.979 3.520", "H -1.533 1.731 4.650", "H 0.443 0.101 1.102", "H 0.673 1.368 0.213", "H -0.195 -1.325 2.505", "H -1.380 -0.480 1.882", "H -0.153 3.219 -0.807", "H -0.805 2.909 0.574", "H -1.865 2.405 2.392", "H -2.462 1.674 1.161"], "intermediate 1": ["O 2.183 -1.402 1.322", "Si 0.651 -0.712 1.337", "O 0.478 0.879 0.843", "Ge -1.281 -2.142 1.467", "Ge 0.617 -0.051 3.730", "O 0.277 1.801 -1.756", "O -1.345 -0.329 -2.101", "O 0.733 -1.281 -0.637", "O -3.358 0.313 -0.438", "O 3.010 -0.834 -1.947", "O 2.627 1.597 -3.121", "O -2.044 1.927 1.336", "H 2.670 -1.324 2.155", "H 0.475 1.118 -0.115", "H -2.408 -1.452 2.274", "H -0.904 -3.411 2.273", "H -1.907 -2.630 0.138", "H -0.624 0.802 4.125", "H 1.831 0.815 4.190", "H 0.597 -1.231 4.749", "H -0.207 2.640 -1.752", "H -0.375 1.114 -2.044", "H -2.138 -0.151 -1.524", "H -1.676 -0.733 -2.917", "H 1.579 -1.091 -1.139", "H -0.027 -1.000 -1.207", "H -2.920 0.913 0.219", "H -3.650 -0.453 0.081", "H 2.928 0.018 -2.448", "H 3.158 -1.514 -2.621", "H 1.742 1.746 -2.704", "H 2.457 1.566 -4.075", "H -1.110 1.629 1.230", "H -2.041 2.861 1.077"], "saddle 2": ["O 0.268 -0.042 1.072", "Si -0.053 -1.359 0.039", "O -1.666 -1.622 -0.379", "Ge 1.690 -2.946 -0.388", "Ge -0.562 -2.823 2.362", "O 2.711 0.527 -1.840", "O -3.225 0.706 -0.632", "O -0.236 3.424 -0.708", "O -1.261 1.481 -2.112", "O -1.738 2.007 1.308", "O 0.177 -0.417 -1.409", "O 1.870 2.038 0.295", "H 0.324 -0.278 2.011", "H -2.142 -2.191 0.243", "H 1.084 -4.366 -0.505", "H 2.667 -2.989 0.812", "H 2.546 -2.714 -1.664", "H 0.192 -4.176 2.649", "H -0.277 -2.062 3.719", "H -2.052 -3.283 2.622", "H 2.620 1.124 -1.061", "H 3.382 -0.124 -1.584", "H -2.820 -0.186 -0.542", "H -2.876 1.191 0.155", "H 0.616 3.056 -0.359", "H -0.028 4.286 -1.102", "H -0.876 2.293 -1.642", "H -2.132 1.259 -1.622", "H -1.058 1.302 1.273", "H -1.370 2.700 0.726", "H 1.112 -0.157 -1.600", "H -0.626 0.665 -1.836", "H 1.335 1.295 0.672", "H 2.404 2.383 1.026"], "intermediate 2": ["O 0.656 0.292 0.700", "Si 0.114 -0.861 -0.346", "O -1.497 -1.155 -0.162", "Ge 1.414 -2.849 -0.135", "Ge -1.926 -2.858 2.633", "O 2.439 1.058 -2.506", "O -3.289 0.827 -0.784", "O -0.344 3.745 -1.516", "O -1.529 1.692 -2.424", "O 0.900 -0.425 3.254", "O 0.203 -0.190 -1.854", "O 1.773 2.560 -0.306", "H 0.773 0.044 1.662", "H -1.740 -1.693 0.661", "H 0.805 -4.005 -0.953", "H 1.494 -3.291 1.340", "H 2.853 -2.608 -0.640", "H -1.501 -4.389 2.795", "H -0.928 -2.345 3.787", "H -3.184 -2.955 3.613", "H 2.408 1.678 -1.740", "H 3.250 0.541 -2.387", "H -2.726 0.083 -0.454", "H -3.436 1.401 -0.015", "H 0.464 3.393 -1.057", "H -0.014 4.319 -2.225", "H -1.068 2.555 -2.074", "H -2.299 1.453 -1.782", "H 0.226 -1.117 3.416", "H 1.748 -0.865 3.427", "H 1.082 0.201 -2.142", "H -0.856 0.947 -2.287", "H 1.400 1.782 0.180", "H 2.336 3.033 0.324"], "saddle 3": ["O -0.016 1.503 1.479", "Si 0.612 -0.017 1.559", "O -0.601 -0.928 0.887", "Ge 1.075 -0.601 3.823", "Ge 0.076 -3.110 -1.930", "O -1.794 -0.797 -2.812", "O -2.826 -0.125 -0.482", "O 2.002 -0.203 0.726", "O -1.446 2.345 -0.724", "O -0.152 1.269 -2.809", "O 2.099 -0.058 -1.929", "O 1.076 3.258 3.196", "H 0.385 2.194 2.073", "H -0.352 -1.783 0.482", "H -0.224 -0.652 4.653", "H 2.005 0.446 4.475", "H 1.763 -1.978 3.929", "H -0.044 -4.647 -2.266", "H 1.624 -2.928 -2.223", "H 0.193 -3.246 -0.347", "H -2.295 -0.588 -1.961", "H -1.119 -1.698 -2.537", "H -2.103 -0.438 0.115", "H -3.653 -0.489 -0.130", "H 2.019 -0.125 -0.273", "H -1.165 -0.017 -2.929", "H -2.145 1.662 -0.678", "H -0.891 2.141 0.064", "H -0.101 1.878 -3.562", "H -0.585 1.773 -2.061", "H 1.964 -0.979 -2.213", "H 1.315 0.431 -2.277", "H 1.516 2.709 3.867", "H 1.789 3.796 2.816"], "the products' complex": ["O -2.114 0.859 1.360", "Si -1.823 0.729 -0.253", "O -0.524 1.611 -0.731", "Ge -3.719 1.556 -1.425", "Ge 2.843 1.524 -2.755", "O 0.480 -2.092 2.464", "O 1.706 1.134 0.737", "O -1.544 -0.853 -0.640", "O 0.134 0.588 2.874", "O -1.827 -2.770 1.176", "O 2.232 -1.463 0.351", "O 0.685 -1.787 -1.918", "H -1.349 0.775 1.985", "H 1.526 0.896 -3.243", "H -3.971 3.050 -1.129", "H -4.993 0.778 -1.032", "H -3.534 1.405 -2.950", "H 3.719 1.869 -3.973", "H 2.538 2.808 -1.965", "H 3.589 0.525 -1.856", "H 0.366 -1.158 2.768", "H 0.784 -2.591 3.238", "H 0.339 1.464 -0.261", "H 2.485 1.698 0.623", "H -1.728 -1.562 0.042", "H -0.142 -1.414 -1.526", "H 0.267 1.077 3.700", "H 0.808 0.927 2.232", "H -2.579 -2.639 1.773", "H -1.024 -2.585 1.725", "H 1.666 -1.803 1.079", "H 2.004 0.197 0.557", "H 1.720 -1.639 -0.475", "H 0.981 -1.115 -2.552"], "saddle 4": ["O 0.923 -1.824 1.118", "Si -0.397 -0.801 0.887", "O -0.051 0.827 0.677", "Ge -2.610 -1.426 1.534", "Ge -0.065 -0.040 3.616", "O -0.978 1.937 -1.665", "O -2.661 -0.171 -2.148", "O -0.488 -1.265 -0.791", "O 3.181 -0.914 -0.279", "O 1.540 -0.914 -2.251", "O 2.592 1.587 0.703", "O 1.224 1.470 -3.180", "H 1.200 -1.869 2.045", "H -0.349 1.223 -0.180", "H -2.542 -2.628 2.506", "H -3.571 -1.837 0.382", "H -3.297 -0.275 2.303", "H -1.016 1.155 4.034", "H 1.327 0.657 3.935", "H -0.191 -0.912 4.939", "H -1.409 2.802 -1.595", "H -1.685 1.293 -1.908", "H -3.488 -0.277 -1.652", "H -2.864 -0.457 -3.053", "H 0.672 -1.074 -1.682", "H -1.283 -0.951 -1.276", "H 2.521 -1.381 0.282", "H 3.129 0.015 0.062", "H 1.462 0.031 -2.639", "H 2.291 -0.892 -1.547", "H 2.882 1.729 1.617", "H 1.633 1.359 0.774", "H 0.428 1.757 -2.664", "H 1.939 2.064 -2.903"]}, "run_times": ["search by a learned potential (OrbMol-v2) plus a model of solvation (34 atoms): 1,021 s on 32 vCPUs (Intel Xeon).", "convergence of saddles, with the descents to their ends, by B3LYP-D4 in C-PCM water, in PySCF, 6 runs (34 atoms): 811 to 2,499 s each on 16 vCPUs (AMD EPYC, Intel Xeon).", "relaxation of the lowest candidates by B3LYP-D4 in C-PCM water, in PySCF, 5 runs (34 atoms): 139 to 828 s each on 16 vCPUs (AMD EPYC, Intel Xeon).", "vibrations by B3LYP-D4 in C-PCM water, in PySCF, 8 runs (34 atoms): 999 to 1,601 s each on 32 vCPUs (AMD EPYC, Intel Xeon).", "def2-TZVPD single points in PySCF, in four functionals in SMD water, and in ωB97M-V also in C-PCM and a vacuum, 10 runs (34 atoms): 790 to 1,483 s each on 8 vCPUs (AMD EPYC, Intel Xeon).", "search by a learned potential (OrbMol-v2) plus a model of solvation, 3 runs (11 to 21 atoms): 26 to 900 s each on 16 vCPUs (AMD EPYC, Intel Xeon).", "relaxation of the lowest candidates by B3LYP-D4 in C-PCM water, in PySCF, 5 runs (3 to 21 atoms): 17 to 242 s each on 4 vCPUs (AMD EPYC).", "vibrations by B3LYP-D4 in C-PCM water, in PySCF, 2 runs (13 to 21 atoms): 135 to 243 s each on 16 vCPUs (AMD EPYC).", "search by a learned potential (OrbMol-v2) plus a model of solvation, 2 runs (3 to 5 atoms): 10 to 15 s each on 4 vCPUs (AMD EPYC).", "vibrations by B3LYP-D4 in C-PCM water, in PySCF, 3 runs (3 to 11 atoms): 7 to 237 s each on 4 vCPUs (AMD EPYC, Intel Xeon).", "def2-TZVPD single points in PySCF, in four functionals in SMD water, and in ωB97M-V also in C-PCM and a vacuum, 5 runs (3 to 21 atoms): 18 to 243 s each on 4 vCPUs (AMD EPYC)."]}